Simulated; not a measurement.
{"formula": "AgMgGaF6", "space_group": "P-31c", "property": "lattice thermal conductivity", "of": {"temperature_K": 300}, "method": {"name": "the phonons' Boltzmann equation with three-phonon, four-phonon and isotope scattering, and wave-like tunnelling between branches, on forces from r²SCAN", "program": "The DFT code, phono3py 4.13 and FourPhonon 1.3, with our own scripts for the force constants", "known_error": "In our test of r²SCAN near 300 K on 44 crystals that are bonded in three dimensions, it lay typically 13% above single crystals' measured values and 50% above polycrystals', and one in ten was off by a factor of 2."}, "notes": ["The crystal is taken as perfectly ordered, and any mixing of its elements on one kind of site, as in a solid solution, would usually lower the conductivity, and greatly if their masses differ widely.", "The conductivity is a mean over directions, for the perfect lattice as it is at 0 K, whether or not that survives to this temperature.", "The force constants were fitted to the forces in 78 randomly displaced supercells, with Born charges found by perturbation theory with r²SCAN.", "The strongest bonds set the cubic forces' share, which says little of a loosely held atom.", "The carriers' medians are weighted by the heat that each mode carries, and that of the free path needn't be the product of the other two. These medians follow whichever modes still carry the heat, so more scattering can raise them.", "The carriers' speed along a direction is only its part that way, and the figures that name no direction are of the mean.", "Branches are counted from the lowest at each wavevector.", "The phonons' mesh has 405 wavevectors, and a listed mode's share of the heat is that of all its equivalent wavevectors together. The modes nearest Γ also stand for the longer waves that the mesh misses, so their shares, and those of the lowest frequencies, depend on the mesh. The four-phonon rates are sampled at random, so the lifetime and share of a mode that is scattered mostly that way can be far off.", "Tunnelling between branches is in the conductivity, and is left out of the shares of the heat and of the medians.", "Wavevectors q are in the reciprocal axes of the conventional cell.", "The remaining notes are on the crystal's structure and ground state.", "r²SCAN puts Cu's and Ag's filled d levels too high, so such a compound's gap is typically 1 to 2 eV too narrow, and can close."], "caution": "Some of these results are doubtful; see the notes after them.", "structure": {"cell": {"a": 5.202, "c": 10.284}, "sites": [["Ag", "2b", 0, 0, 0], ["Mg", "2c", "1/3", "2/3", 0.25], ["Ga", "2d", "2/3", "1/3", 0.25], ["F", "12i", 0.0132, 0.3806, 0.6482]], "relaxed_in": "r²SCAN", "starting_structure": "a calculated one from the Alexandria database"}, "values": {"conductivity_W_per_m_K": 1.9, "conductivity_by_axis_W_per_m_K": {"a": 2.4, "b": 2.4, "c": 1.1}, "isotopically_pure_conductivity_W_per_m_K": 1.9, "conductivity_in_100_nm_grains_W_per_m_K": 1.7, "conductivity_by_axis_within_one_100_nm_grain_W_per_m_K": {"a": 2.1, "b": 2.1, "c": 0.95}, "frequency_below_which_heat_is_carried_in_100_nm_grains_cm-1": {"50%": 55, "90%": 251}, "percent_of_heat_by_the_lowest_three_branches_in_100_nm_grains": 47, "lattice_thermal_diffusivity_mm2_per_s": 0.75, "isochoric_heat_capacity_MJ_per_m3_K": 2.59, "heat_carriers": {"median_free_path_nm": 8.0, "median_speed_km_per_s": 1.9, "median_lifetime_ps": 4.3, "percent_of_heat_capacity_that_carries_half_the_heat": 1.9}, "heat_carriers_along_the_best_direction": {"median_speed_km_per_s": 1.6, "median_lifetime_ps": 4.2, "percent_of_heat_capacity_that_carries_half_the_heat": 1.2}, "heat_carriers_along_the_worst_direction": {"median_speed_km_per_s": 1.3, "median_lifetime_ps": 4.9, "percent_of_heat_capacity_that_carries_half_the_heat": 0.69}, "frequency_below_which_heat_is_carried_cm-1": {"50%": 49, "90%": 237}, "percent_of_heat_by_frequency_cm-1": {"0 to 50": 51, "50 to 100": 28, "100 to 150": 6, "150 to 200": 4, "200 to 250": 3, "250 to 300": 3, "300 to 350": 1, "over 350": 5}, "percent_of_heat_by_branch": {"1": 14, "2": 21, "3": 17, "4": 13, "5": 6, "6": 4, "7 to 54": 24}, "modes_that_carry_the_most_heat": [{"branch": 3, "at": "q = (1/9, 0, 0)", "equivalent_wavevectors": 6, "frequency_cm-1": 42, "speed_km_per_s": 4.8, "lifetime_ps": 11, "percent_of_heat": 7.2}, {"branch": 4, "at": "q = (1/9, 0, 1/5)", "equivalent_wavevectors": 12, "frequency_cm-1": 46, "speed_km_per_s": 4.3, "lifetime_ps": 5.5, "percent_of_heat": 5.0}, {"branch": 2, "at": "q = (1/9, 0, 1/5)", "equivalent_wavevectors": 12, "frequency_cm-1": 23, "speed_km_per_s": 2.5, "lifetime_ps": 15, "percent_of_heat": 4.7}, {"branch": 1, "at": "q = (1/9, 0, 1/5)", "equivalent_wavevectors": 12, "frequency_cm-1": 20, "speed_km_per_s": 1.9, "lifetime_ps": 17, "percent_of_heat": 3.2}, {"branch": 2, "at": "q = (1/9, 0, 0)", "equivalent_wavevectors": 6, "frequency_cm-1": 21, "speed_km_per_s": 2.6, "lifetime_ps": 14, "percent_of_heat": 2.9}, {"branch": 3, "at": "q = (0, 0, 1/5)", "equivalent_wavevectors": 2, "frequency_cm-1": 22, "speed_km_per_s": 3.3, "lifetime_ps": 28, "percent_of_heat": 2.6}, {"branch": 5, "at": "q = (1/9, 0, 2/5)", "equivalent_wavevectors": 12, "frequency_cm-1": 56, "speed_km_per_s": 3.5, "lifetime_ps": 3.8, "percent_of_heat": 1.8}, {"branch": 2, "at": "q = (2/9, −1/9, 1/5)", "equivalent_wavevectors": 6, "frequency_cm-1": 33, "speed_km_per_s": 2.1, "lifetime_ps": 18, "percent_of_heat": 1.7}], "heat_capacity_weighted_anharmonic_linewidth_percent_of_frequency": 3.4, "cubic_forces_at_classical_thermal_displacements_percent_of_harmonic": 20, "four_phonon_percent_of_heat_carrying_phonons_scattering": 16, "tunnelling_percent_of_conductivity": 16}, "ground_state": {"method": "r²SCAN", "program": "dft", "energy_above_hull_meV_per_atom": 28, "magnetic_order": "none"}, "notes_on_the_results": {"notes": ["The conductivity would be 17% higher without four-phonon scattering, and unchanged in the relaxation-time approximation.", "Our own correction for the longest sound waves, which phono3py's mesh samples poorly, gives 10% of the conductivity.", "The grains' walls are taken to scatter every phonon. The conductivity in grains includes 0.32 W/(m K) of tunnelling, which was calculated again with the walls' scattering added to the modes' widths. The values by axis within one grain include tunnelling.", "Tunnelling isn't calculated again for the mean values without four-phonon scattering and with one isotope of each element, but is held at 0.32 W/(m K).", "By the fitted force constants, the lowest optical mode at Γ is 51 cm⁻¹, moving the atoms mostly perpendicular to c, with 56% of its kinetic energy on F, 33% on Ga and 11% on Mg; and the lowest mode of the waves that double the cell, at A, is 30 cm⁻¹, moving the atoms mostly perpendicular to c, with 39% of its kinetic energy on F, 29% on Ag and 24% on Ga. Under 40 cm⁻¹ the fit can be off by tens of cm⁻¹, and can hide a weak instability. A mode can be low because its atoms are heavy, so these shares needn't show which atom is held most loosely.", "A separate calculation of its harmonic spectrum, by frozen waves, found no imaginary mode at its own wavevectors."]}, "run_times": {"this_property": ["Drawing of randomly displaced supercells: 2 s on 4 vCPUs (AMD EPYC).", "r²SCAN single point, 76 runs: from 7 s (54 atoms, 2×2×2 k-mesh) to 30 s (90 atoms, 2×2×2 k-mesh) on 16 vCPUs, summing to 14 min.", "r²SCAN single point, 6 runs (54 atoms, 6 k-points): 18 to 22 s each on 4 vCPUs (AMD EPYC), summing to 2.0 min.", "r²SCAN DFPT permittivity and Born charges with their ground state (18 atoms, 75 k-points, further k-points of its own for the field's response): 21 s on 16 vCPUs (AMD EPYC).", "phono3py and FourPhonon, phonon Boltzmann transport with three-phonon scattering and randomly sampled four-phonon processes, after a fit of force constants to given forces (18 atoms, 405 three-phonon q-points): 4.6 min on 16 vCPUs (AMD EPYC).", "Together these used 5.3 vCPU-hours."]}}